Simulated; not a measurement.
{"formula": "La8Pd5Au", "space_group": "I-4", "property": "relaxed structure and formation energy", "method": {"name": "r²SCAN", "program": "dft", "known_error": "On alloys and other crystals with few anions or none in our tests, it missed measured formation enthalpies by 0.05 eV per atom and volumes by 1.5% on average. Its competing phases and elements may have used any of our builds. Put on one zero, their energies agreed within 0.13 meV per atom in nine of ten, but about one magnetic run in fifty ended in another state."}, "notes": ["A learned potential took the relaxation's first steps, and DFT finished it. No distortion of lower symmetry was looked for, except any that an order of spins or orbitals brings, so the crystal may be unstable against one.", "The values with spin–orbit coupling rest on a further run, with no atom moved. All the others leave it out.", "The hull is built from a list of measured and predicted phases of these elements, in the same method. Most of those were relaxed by a learned potential and then loosely by DFT, which in a few left the potential's cell as it was.", "In our tests the cohesive energies of 22 transition metals missed by 0.4 eV per atom on average, and a compound carries its elements' errors in proportion.", "The states at the Fermi level are averaged over about 0.1 eV.", "A label such as La1 counts that element's sites, in the structure's order.", "The formation energy is relative to double hcp La, fcc Pd (ferromagnetic in r²SCAN, unlike the real metal; the moments lower that metal by about 10 meV per Pd atom) and fcc Au.", "Our list of phases has no other structure of this formula, so none was compared."], "structure": {"cell": {"a": 9.271, "c": 9.137}, "sites": [["La", "8g", 0.0568, 0.3028, 0.9318], ["La", "8g", 0.0574, 0.1858, 0.3224], ["Pd", "2a", 0, 0, 0], ["Pd", "8g", 0.128, 0.253, 0.6247], ["Au", "2c", 0, 0.5, 0.25]], "relaxed_in": "r²SCAN", "before_relaxation": {"source": "a calculated one from the Alexandria database", "space_group": "I-4", "cell": {"a": 9.282, "c": 9.156}, "sites": [["La", "8g", 0.0582, 0.3046, 0.9323], ["La", "8g", 0.0587, 0.1848, 0.3208], ["Pd", "2a", 0, 0, 0], ["Pd", "8g", 0.1281, 0.252, 0.6248], ["Au", "2c", 0, 0.5, 0.25]]}}, "values": {"formation_energy_eV_per_atom": -0.709, "energy_above_hull_meV_per_atom": 34, "cohesive_energy_eV_per_atom": 4.66, "band_gap_eV": 0.0, "states_at_fermi_level_per_eV_per_atom": 1.03, "unenhanced_sommerfeld_coefficient_mJ_per_K2_per_mol_of_atoms": 2.42, "density_g_per_cm3": 7.78, "volume_Å3_per_atom": 28.05, "magnetic_order": "none", "formation_energy_with_spin_orbit_eV_per_atom": -0.713, "band_gap_with_spin_orbit_eV": 0.0, "states_at_fermi_level_with_spin_orbit_per_eV_per_atom": 1.02, "dimensions_of_bonding": 3, "is_polar": false, "nearest_neighbours_Å": {"La–Pd": 2.91, "La–Au": 3.03}, "neighbours": {"La1": "5 Pd (3 at 2.92 to 2.93 and 2 at 3.45 to 3.53 Å), 1 Au at 3.47 Å and 5 La at 3.71 to 4.04 Å", "La2": "5 Pd (2 at 2.91 to 2.97 and 3 at 3.45 to 3.48 Å), 1 Au at 3.03 Å and 8 La at 3.61 to 4.24 Å", "Pd1": "8 La (4 at 2.92 and 4 at 3.45 Å)", "Pd2": "8 La (4 at 2.91 to 2.97 and 4 at 3.45 to 3.53 Å)", "Au": "8 La (4 at 3.03 and 4 at 3.47 Å)"}, "lowest_mixture_of_other_formulas": [{"formula": "LaPd", "space_group": "Cmcm", "share_of_atoms": 0.607, "formation_energy_eV_per_atom": -0.844, "structure_is_from": "the Materials Project"}, {"formula": "La2Au", "space_group": "Pnma", "share_of_atoms": 0.214, "formation_energy_eV_per_atom": -0.632, "structure_is_from": "the Materials Project"}, {"formula": "La7Pd3", "space_group": "P6_3mc", "share_of_atoms": 0.179, "formation_energy_eV_per_atom": -0.534, "structure_is_from": "the Materials Project"}], "energy_above_that_mixture_meV_per_atom": 34}, "notes_on_the_results": {"notes": ["The relaxed crystal is itself among the listed phases, one from Alexandria.", "No lower state came from starting with parallel or opposed spins."]}, "run_times": {"relaxation_and_ground_state": ["The learned potential PET-MAD, first guess at the structure, which DFT may not use (14 atoms): 9 s on 4 vCPUs (AMD EPYC).", "r²SCAN single point, 2 runs (14 atoms): 41 s (96 k-points, light settings) and 2.0 min (3×3×3 k-mesh, spin-polarised) on 4 vCPUs (Intel Xeon).", "r²SCAN single point, 19 runs: from 16 s to 70 s (both of those: 14 atoms, 96 k-points, spin-polarised, light settings) on 16 vCPUs, summing to 12 min.", "r²SCAN relaxation (14 atoms, 96 k-points, 7 steps): 28 s on 16 vCPUs (Intel Xeon).", "r²SCAN single point with band energies (14 atoms, 108 k-points, bands at 89 k-points): 45 s on 16 vCPUs (Intel Xeon).", "r²SCAN single point with density of states (14 atoms, 4×4×4 k-mesh, 8×8×8 k-mesh for the density of states): 19 s on 16 vCPUs (AMD EPYC).", "r²SCAN+SOC single point with density of states (14 atoms, 4×4×4 k-mesh, 8×8×8 k-mesh for the density of states): 92 s on 16 vCPUs (AMD EPYC).", "Together these used 4.2 vCPU-hours."]}}